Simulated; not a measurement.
{"material": "amorphous La₉₅Zr₅ oxide", "family": "amorphous high-κ oxides", "design": {"base": "La", "second": "Zr", "second_percent": 5, "third": null, "third_percent": 0, "fourth": null, "fourth_percent": 0, "nitrogen": 0}, "nominal_atomic_percent": {"La": 37.62, "O": 60.4, "Zr": 1.98}, "method": "One cell of this glass, which learned potentials quenched from the melt and DFT then relaxed. One cell's values scatter about the glass's. Springs kept the hot anions from pairing. So fast a quench leaves more disorder than a real glass has, and the composition may really crystallise or unmix. VASP then calculated the cells in r²SCAN+rVV10 at one k-point, without spin. A cell counts as relaxed if no force is over 0.15 eV/Å. A learned potential proposes how the ions follow a strain or a field, and directions in which it slides are pinned. That can leave one cell's modulus a fifth too high. The moduli are Voigt's averages, an upper bound. Neighbours are counted within 1.32 times the cation's usual distance to its three nearest anions, and their means are over the cations. The mean bond length averages each kind of bond's median. The formation energy is from the elements' crystals and molecules, whose runs had their own cutoff and k-meshes, with no correction. The electrons' responses are plain r²SCAN's. The spectrum is of independent electrons on a finer mesh, with the empty bands raised by HSE06's shift. Tauc's line is fitted where α is 30,000 to 200,000 per cm, and no gap is given where it ends well below the cells' lowest transitions. The index is at 633 nm, from ε∞ in a finite field, with that spectrum's dispersion.", "check_against_measurements": {"summary": "Against measurements on dense films and bulk glasses of oxides and oxynitrides, this method's mean error, and its root-mean-square error in a change, were: density 1% low and 5% (45 cases); Young's modulus 18% low and 21% (29 cases); index 1% high and 3% (34 cases); dielectric constant κ 3% low and 37% (76 cases); Tauc gap 13% low and 23% (31 cases, and 1 with no value). Over amorphous materials of all sorts, they were 1% high and 2% for 50 bond lengths, and 1% high and 13% for 53 coordination numbers. No formation energy or thermal conductivity was compared.", "properties": {"density": {"bar": "met", "least_change_taken_as_resolved": "12%"}, "Young's modulus": {"bar": "missed, with an error in a change of 21% (23% among films), against a bar of 11% and 64% for predicting no change", "least_change_taken_as_resolved": "26%"}, "refractive index": {"bar": "missed, with an error in a change of 4.1% among films, against a bar of 3.5% and 19% for predicting no change", "least_change_taken_as_resolved": "7%"}, "dielectric constant κ": {"bar": "missed, with an error in a change of 37% (45% among films), against a bar of 15% and 90% for predicting no change", "least_change_taken_as_resolved": "57%"}, "Tauc gap": {"bar": "missed, with an error in a change of 23%, against a bar of 9% and 39% for predicting no change", "least_change_taken_as_resolved": "26%"}, "mean bond length": {"bar": "missed, with an error in a change of 2.7% among films, against a bar of 2% and 22% for predicting no change", "least_change_taken_as_resolved": "4%"}, "mean coordination number": {"bar": "missed, with an error in a change of 13% (15% among films), against a bar of 10% and 69% for predicting no change", "least_change_taken_as_resolved": "17%"}}}, "known_limit": "In the comparison with measurements, five of nine films with much La or Zr had a calculated κ of 1.6 to 1.8 times the measured one, though two of LaLuO₃ had a third too little. So a rise in κ that comes from adding either may not be real.", "atoms_in_the_cell": {"La": 38, "O": 61, "Zr": 2}, "density_g_per_cm3": 5.925, "youngs_modulus_gpa": 81.239, "mean_coordination": 6.075, "mean_bond_length_angstrom": 2.424, "formation_energy_ev_per_atom": -3.665, "static_dielectric_constant": 21.328, "refractive_index": 2.045, "tauc_gap_ev": 4.845, "bulk_modulus_gpa": 75.218, "shear_modulus_gpa": 30.773, "electronic_dielectric_constant": 4.048, "hse06_gap_between_levels_at_gamma_ev": 4.606, "failures": [], "structure_from_the_learned_potential": {"cubic_cell_side_angstrom": 12.154, "positions_angstrom": {"La": [[6.619, 7.228, 12.07], [8.662, 4.38, 2.029], [7.275, 10.432, 5.235], [0.339, 1.846, 2.619], [3.005, 4.909, 3.44], [6.22, 7.204, 3.541], [5.337, 4.756, 6.828], [0.621, 8.503, 9.741], [2.995, 7.84, 1.08], [3.574, 1.305, 0.48], [0.721, 10.911, 0.506], [9.662, 8.52, 2.959], [1.357, 5.923, 7.202], [8.775, 6.073, 6.031], [5.576, 1.945, 3.665], [10.58, 8.961, 6.586], [7.046, 0.301, 11.001], [1.003, 8.407, 4.1], [10.699, 2.327, 11.391], [3.657, 8.906, 6.997], [5.087, 4.268, 0.188], [6.349, 10.382, 1.798], [3.942, 10.198, 10.523], [11.531, 3.166, 7.981], [7.246, 9.33, 8.666], [3.465, 2.821, 9.387], [2.369, 2.124, 5.865], [5.312, 0.375, 7.232], [3.215, 11.21, 3.605], [11.777, 5.768, 0.398], [9.474, 0.064, 2.159], [7.217, 3.441, 9.494], [1.212, 11.995, 8.792], [8.862, 2.211, 5.175], [9.334, 6.222, 9.737], [9.828, 12.142, 8.55], [11.618, 5.231, 4.074], [9.688, 9.617, 11.519]], "O": [[4.317, 6.424, 11.695], [2.523, 12.104, 10.965], [8.38, 10.625, 3.257], [7.778, 4.955, 7.865], [1.891, 3.645, 7.814], [4.262, 3.175, 2.085], [1.93, 9.607, 2.292], [9.602, 1.978, 7.305], [11.591, 11.032, 7.294], [1.203, 6.324, 1.98], [5.591, 2.571, 7.98], [10.766, 10.026, 1.416], [9.347, 4.38, 4.266], [0.364, 1.294, 6.807], [2.459, 9.702, 5.255], [2.464, 9.907, 8.709], [6.625, 5.484, 1.764], [4.151, 0.694, 5.084], [10.178, 6.271, 1.957], [5.018, 9.194, 0.295], [8.081, 8.091, 10.57], [4.992, 0.207, 2.144], [1.997, 9.121, 11.549], [1.178, 3.462, 4.024], [8.715, 10.523, 7.115], [0.368, 7.988, 7.456], [4.994, 8.247, 9.38], [3.134, 0.927, 7.916], [6.997, 0.841, 5.422], [4.175, 3.661, 5.101], [8.717, 1.68, 10.268], [1.324, 0.386, 4.432], [1.615, 6.258, 4.936], [9.083, 7.63, 7.88], [11.435, 10.154, 4.625], [11.619, 10.501, 10.449], [8.023, 2.146, 2.772], [3.003, 3.292, 11.576], [8.132, 11.344, 0.506], [10.681, 0.98, 4.206], [11.075, 3.634, 1.299], [8.496, 10.865, 9.915], [11.706, 1.36, 9.583], [5.721, 11.389, 9.465], [10.969, 7.445, 11.026], [11.352, 0.702, 0.859], [10.959, 7.37, 4.662], [1.98, 6.51, 9.64], [7.585, 8.273, 1.732], [6.621, 5.667, 5.218], [7.627, 5.118, 11.152], [3.796, 6.509, 7.448], [10.874, 4.345, 10.187], [1.951, 0.423, 1.789], [11.311, 4.96, 6.469], [5.486, 9.622, 3.781], [4.9, 4.762, 9.462], [5.67, 2.274, 11.168], [4.044, 6.875, 2.93], [5.622, 10.06, 6.92], [8.189, 8.163, 4.867]], "Zr": [[11.871, 11.978, 5.429], [3.958, 6.524, 9.634]]}}, "structure_relaxed_by_dft": {"cubic_cell_side_angstrom": 12.173, "positions_angstrom": {"La": [[6.636, 7.245, 12.089], [8.684, 4.378, 2.064], [7.273, 10.436, 5.252], [0.347, 1.849, 2.634], [3.006, 4.917, 3.439], [6.225, 7.218, 3.532], [5.348, 4.74, 6.836], [0.614, 8.534, 9.752], [3.016, 7.875, 1.058], [3.575, 1.315, 0.481], [0.734, 10.936, 0.505], [9.678, 8.55, 2.985], [1.373, 5.94, 7.222], [8.756, 6.097, 6.052], [5.584, 1.94, 3.649], [10.594, 8.981, 6.589], [7.055, 0.291, 11.039], [1.005, 8.418, 4.067], [10.73, 2.333, 11.408], [3.671, 8.908, 6.988], [5.09, 4.286, 0.176], [6.374, 10.393, 1.814], [3.949, 10.21, 10.508], [11.531, 3.162, 7.995], [7.261, 9.353, 8.69], [3.482, 2.801, 9.4], [2.378, 2.123, 5.873], [5.311, 0.374, 7.234], [3.225, 11.227, 3.6], [11.775, 5.808, 0.445], [9.508, 0.049, 2.194], [7.257, 3.433, 9.504], [1.224, 12.025, 8.811], [8.853, 2.21, 5.214], [9.339, 6.244, 9.74], [9.858, 12.137, 8.587], [11.623, 5.239, 4.135], [9.7, 9.631, 11.553]], "O": [[4.325, 6.435, 11.687], [2.545, 12.129, 10.966], [8.381, 10.647, 3.278], [7.794, 4.94, 7.852], [1.906, 3.656, 7.818], [4.249, 3.178, 2.074], [1.943, 9.632, 2.272], [9.59, 1.947, 7.354], [11.63, 11.029, 7.319], [1.22, 6.367, 1.974], [5.614, 2.56, 7.987], [10.793, 10.035, 1.431], [9.337, 4.396, 4.298], [0.359, 1.295, 6.818], [2.482, 9.672, 5.228], [2.468, 9.927, 8.696], [6.655, 5.479, 1.743], [4.159, 0.678, 5.074], [10.187, 6.29, 2.0], [5.021, 9.228, 0.295], [8.096, 8.107, 10.602], [5.011, 0.203, 2.124], [2.005, 9.152, 11.551], [1.174, 3.475, 4.028], [8.721, 10.557, 7.134], [0.303, 7.96, 7.507], [5.023, 8.259, 9.394], [3.141, 0.928, 7.916], [6.995, 0.846, 5.423], [4.176, 3.66, 5.099], [8.728, 1.667, 10.339], [1.325, 0.369, 4.44], [1.62, 6.29, 4.937], [9.068, 7.661, 7.896], [11.44, 10.178, 4.623], [11.624, 10.523, 10.482], [8.039, 2.153, 2.798], [2.99, 3.275, 11.583], [8.155, 11.374, 0.534], [10.691, 0.982, 4.249], [11.093, 3.652, 1.306], [8.502, 10.88, 9.95], [11.751, 1.371, 9.613], [5.73, 11.43, 9.478], [10.99, 7.458, 11.039], [11.374, 0.71, 0.882], [10.969, 7.389, 4.682], [2.017, 6.576, 9.599], [7.607, 8.298, 1.732], [6.607, 5.713, 5.239], [7.625, 5.138, 11.117], [3.842, 6.511, 7.437], [10.824, 4.32, 10.148], [1.956, 0.43, 1.79], [11.342, 4.961, 6.505], [5.498, 9.62, 3.789], [4.913, 4.753, 9.47], [5.677, 2.277, 11.199], [4.078, 6.851, 2.862], [5.631, 10.065, 6.94], [8.19, 8.191, 4.888]], "Zr": [[11.895, 11.995, 5.447], [3.99, 6.532, 9.623]]}}, "run_times": ["melt and quench on the learned potential PET-MAD-S 1.6 (with VASP's single points, to correct its pressure), 6 runs (101 atoms): 15,364 to 27,440 s each on 4 vCPUs (AMD EPYC).", "r²SCAN+rVV10 relaxation in VASP, 6 runs (101 atoms): 1,217 to 2,106 s each on 16 vCPUs (AMD EPYC, Intel Xeon).", "r²SCAN response to a field in VASP, 4 runs (101 atoms): 2,104 to 6,891 s each on 16 vCPUs (AMD EPYC, Intel Xeon).", "r²SCAN+rVV10 force constants in VASP, 4 runs (101 atoms): 1,582 to 2,297 s each on 16 vCPUs (AMD EPYC, Intel Xeon).", "r²SCAN+rVV10 elastic constants in VASP, 6 runs (101 atoms): 2,239 to 5,949 s each on 16 vCPUs (AMD EPYC, Intel Xeon).", "HSE06 levels in VASP, 4 runs (101 atoms): 410 to 582 s each on 16 vCPUs (Intel Xeon).", "r²SCAN optical spectrum in VASP, 4 runs (101 atoms): 1,378 to 2,998 s each on 16 vCPUs (AMD EPYC, Intel Xeon)."]}